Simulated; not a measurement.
{"material": "I4/mcm TiSb₂(112) on P-31m Ta₂N(11-2-1)", "family": "joints between two conductors", "design": {"substrate": "Ta2N", "film": "TiSb2", "fit": 1}, "method": "One abrupt interface between two stoichiometric slabs in vacuum, at 0 K, with the film strained to the substrate. Each crystal was relaxed beforehand in r²SCAN+rVV10 in VASP. The learned potential PET-MAD ranked its faces and endings, and with D3 chose the arrangement, and but for a ferromagnet set the film's thinning and inner displacements and each slab's far face, which DFT holds as they are. r²SCAN+rVV10 in our DFT code (PAW, 480 eV, dipole correction) relaxed up to 6 Å on each side of the interface, and the same atoms of each slab alone, for up to three pairs of endings. The values are those of the pair with the highest work of separation less what its two cuts cost in the potential.", "check_against_measurements": {"summary": "The works were compared with published values for 30 pairs. The 6 pairs of solid elements, whose values rest on estimated surface energies, were 0.27 J/m² off (root mean square), but the 24 of a metal on a carbide, nitride or boride, mostly measured as liquid drops and then raised by 28% (the median by which the solid metals' calculated surface energies exceed their liquids' measured surface tensions), were 1.3 J/m² too high on average, and their differences hardly beat predicting none (1.15 against 1.26 J/m²). The work functions of 41 faces, nearly all of elements, were 0.31 eV off, and 0.11 eV too low on average. Works between other compounds, and the distance, are unchecked. About a fifth of the library was added after this comparison: most of its magnets, ordered alloys and semimetals, every crystal of over 24 atoms, and those with Pr, Nd or a noble gas.", "properties": {"work of separation": {"bar": "missed, with an error in a change of 1.18 J/m², against a bar of 0.45 and 1.44 for predicting no change", "least_change_taken_as_resolved": "1.45 J/m²"}, "contact potential": {"bar": "missed, with an error in a change of 0.41 eV, against a bar of 0.30 and 0.82 for predicting no change", "least_change_taken_as_resolved": "0.45 eV"}}}, "known_limit": "Where a line on other endings gives only their values, their warnings weren't printed. Such an ending may have a field, charge in its bands, next to no gap or rearranged atoms, as about half of those in a test of junctions did.", "warnings": ["Nothing tests whether the two crystals would react, or whether this interface could be grown. Other faces, endings or oxygen contents can give very different values."], "substrate": {"formula": "Ta2N", "space_group": "P-31m", "lattice_lengths_A": [5.279, 5.279, 4.923], "face": "(11-2-1)", "cells_in_the_ending": 1, "outer_planes_before_relaxing": "Ta₃N₂, Ta₃ at 0.4 Å, N at 1.3 Å, Ta₃N₂ at 2.4 Å", "bare_work_function_eV": 4.33}, "film": {"formula": "TiSb2", "space_group": "I4/mcm", "lattice_lengths_A": [6.677, 6.677, 5.785], "face": "(112)", "cells_in_the_ending": 1, "outer_planes_before_relaxing": "Sb, Ti₂Sb₂ at 0.7 Å, Sb at 1.5 Å, Sb at 2.5 Å", "bare_work_function_eV": 4.49}, "fit": "2 cells of TiSb₂(112) on 2 of Ta₂N(11-2-1), with [1-10] along [1-100], in 102.2 Å² and 150 atoms; the film is strained by +0.9% and −3.2% in the plane and +1.3% along its normal", "values": {"work_of_separation_J_per_m2": 2.58, "shortest_distance_across_A": 2.19, "contact_potential_eV": 0.17}, "standard_errors": {}, "definitions": {"work_of_separation_J_per_m2": "The energy to part the interface into two relaxed slabs, with the film still strained.", "shortest_distance_across_A": "The shortest distance between an atom of the substrate and one of the film.", "contact_potential_eV": "The film's work function less the substrate's, on the bare faces that join."}, "search": ["the learned potential PET-MAD, with D3's dispersion, relaxed 96 placings of 6 pairs of endings, and has a work of separation of 3.14 J/m² for this one", "Ta₂N ends, before relaxing and in one cell of its face, in Ta₃N₂, Ta₃ at 0.4 Å, N at 1.3 Å, Ta₃N₂ at 2.4 Å", "TiSb₂ ends, before relaxing and in one cell of its face, in Sb, Ti₂Sb₂ at 0.7 Å, Sb at 1.5 Å, Sb at 2.5 Å"], "other_endings": ["in the same DFT with Ta₂N ending in N, Ta₃N₂ at 1.1 Å, Ta₃ at 1.3 Å, N at 2.3 Å, which ranks 0.25 J/m² behind: contact potential +0.28 eV and work of separation 2.33 J/m²", "in the same DFT with TiSb₂ ending in Sb, Sb at 1.0 Å, Ti₂Sb₂ at 1.7 Å, Sb at 2.5 Å, which ranks 0.52 J/m² behind: contact potential +0.52 eV and work of separation 2.11 J/m²"], "bonding": "shortest distance across 2.19 Å (Ti–N, the film's atom first); contacts within 1.17 times their covalent radii and 0.7 Å of both atoms' shortest: Ti–N 2.9 per nm² at 2.19–2.59 Å, Sb–Ta 18.6 per nm² at 2.67–3.35 Å, Ti–Ta 3.9 per nm² at 2.86–3.11 Å", "structure": {"cell_A": [[5.791, 7.076, 0.0], [-8.646, 7.076, 0.0], [0.0, 0.0, 38.4]], "symbols": "N Ta Ta Ta N N Ta Ta Ta N Ta Ta Ta N N Ta Ta Ta N Ta Ta Ta N N Ta Ta Ta N Ta Ta Ta N N Ta Ta Ta N Ta Ta Ta N N Ta Ta Ta N Ta Ta Ta N N Ta Ta Ta N Ta Ta Ta N N Ta Ta Ta N Ta Ta Ta N N Ta Ta Ta N Ta Ta Ta N N Ta Ta Ta N Ta Ta Ta N N Ta Ta Ta Sb Ti Ti Sb Sb Sb Sb Ti Ti Sb Sb Sb Sb Ti Ti Sb Sb Sb Sb Ti Ti Sb Sb Sb Sb Ti Ti Sb Sb Sb Sb Ti Ti Sb Sb Sb Sb Ti Ti Sb Sb Sb Sb Ti Ti Sb Sb Sb Sb Ti Ti Sb Sb Sb Sb Ti Ti Sb Sb Sb", "substrate_atoms": 90, "positions_from_the_learned_potential_A": [[-0.89, 6.64, 7.44], [-2.3, 7.79, 8.25], [2.99, 5.52, 8.38], [0.98, 3.06, 8.38], [-4.45, 7.61, 8.23], [-2.54, 9.94, 8.23], [-4.63, 9.71, 8.67], [-2.75, 12.08, 8.53], [-6.59, 7.39, 8.53], [2.49, 3.87, 9.58], [0.96, 5.12, 10.48], [-2.42, 9.85, 10.54], [-4.34, 7.5, 10.54], [-2.6, 11.99, 10.69], [-6.47, 7.25, 10.69], [-1.4, 7.05, 10.88], [-6.65, 9.38, 10.89], [-4.71, 11.74, 10.89], [-2.85, 8.25, 11.89], [-4.33, 9.45, 12.86], [-6.26, 7.09, 12.86], [-2.4, 11.81, 12.86], [-6.46, 9.22, 13.04], [-4.53, 11.58, 13.04], [1.97, 4.28, 13.23], [3.9, 6.64, 13.22], [0.04, 1.93, 13.24], [0.48, 5.48, 14.18], [-0.97, 6.7, 15.19], [-4.33, 11.43, 15.18], [-6.26, 9.05, 15.18], [4.12, 6.47, 15.41], [0.24, 1.73, 15.39], [-3.31, 8.64, 15.6], [-0.01, 3.88, 15.55], [1.98, 6.22, 15.47], [-4.79, 9.89, 16.54], [2.24, 3.98, 17.29], [0.46, 1.65, 17.51], [4.19, 6.28, 17.62], [0.17, 3.77, 17.81], [2.02, 6.09, 17.6], [-0.04, 5.89, 17.86], [-5.24, 8.26, 17.79], [-3.34, 10.73, 17.89], [-8.1, 6.64, 7.44], [-0.87, 0.72, 8.25], [-4.23, 5.52, 8.38], [-0.45, 10.14, 8.38], [2.77, 7.61, 8.23], [-1.11, 2.86, 8.23], [-3.21, 2.63, 8.67], [-1.32, 5.01, 8.53], [0.63, 7.39, 8.53], [-4.73, 3.87, 9.58], [-6.26, 5.12, 10.48], [-0.99, 2.77, 10.54], [2.88, 7.5, 10.54], [-1.17, 4.91, 10.69], [0.75, 7.25, 10.69], [-8.61, 7.05, 10.88], [0.57, 9.38, 10.89], [-3.28, 4.66, 10.89], [-1.43, 1.17, 11.89], [-2.9, 2.37, 12.86], [0.96, 7.09, 12.86], [-0.97, 4.73, 12.86], [0.75, 9.24, 13.03], [-3.1, 4.51, 13.05], [-5.24, 4.31, 13.24], [-3.32, 6.65, 13.24], [-1.39, 9.03, 13.23], [-6.7, 5.51, 14.22], [-2.4, 13.75, 15.24], [-2.9, 4.35, 15.2], [0.95, 9.09, 15.15], [-3.08, 6.5, 15.42], [-1.18, 8.85, 15.34], [3.89, 8.59, 15.57], [-1.37, 11.01, 15.61], [-5.2, 6.26, 15.59], [2.38, 9.85, 16.51], [-4.88, 4.02, 17.48], [-0.91, 8.8, 17.41], [-2.92, 6.27, 17.57], [-1.21, 10.89, 17.88], [-5.01, 6.14, 17.88], [-7.11, 5.96, 17.89], [1.86, 8.14, 17.67], [-1.91, 3.41, 17.83], [-4.05, 9.91, 30.96], [-1.74, 11.07, 30.07], [-4.74, 7.42, 30.06], [5.17, 6.41, 30.34], [1.2, 1.57, 30.34], [2.35, 4.67, 29.62], [-6.13, 5.7, 28.4], [0.83, 3.0, 27.68], [3.69, 6.49, 27.68], [-5.14, 8.98, 27.71], [-3.35, 11.16, 27.72], [-8.06, 7.29, 26.97], [2.25, 4.75, 25.93], [-3.73, 12.62, 25.2], [-6.64, 9.06, 25.2], [-1.01, 11.51, 25.19], [-5.03, 6.63, 25.2], [-3.98, 9.84, 24.44], [-8.09, 7.32, 23.44], [-5.43, 8.06, 22.64], [-2.54, 11.58, 22.7], [1.62, 3.46, 22.7], [3.39, 5.69, 22.8], [-5.71, 5.27, 21.94], [-3.84, 9.66, 20.64], [-1.25, 10.61, 20.04], [-4.37, 6.85, 20.1], [-2.96, 13.01, 20.17], [-6.95, 8.14, 20.07], [2.92, 4.48, 19.87], [0.27, 6.37, 30.96], [2.58, 7.54, 30.07], [-0.42, 3.88, 30.06], [0.85, 9.95, 30.34], [-3.13, 5.11, 30.34], [-1.98, 8.21, 29.62], [-1.81, 2.16, 28.4], [-3.49, 6.54, 27.68], [-0.63, 10.03, 27.68], [-0.82, 5.44, 27.71], [0.97, 7.62, 27.72], [-3.74, 3.75, 26.97], [-2.07, 8.29, 25.93], [0.59, 9.08, 25.2], [-2.31, 5.53, 25.2], [3.31, 7.97, 25.19], [-0.7, 3.09, 25.2], [0.35, 6.33, 24.48], [-3.77, 3.77, 23.42], [-1.05, 4.57, 22.71], [1.8, 8.08, 22.68], [-2.76, 7.0, 22.78], [-0.92, 9.17, 22.66], [-1.29, 1.85, 21.93], [0.44, 6.23, 20.83], [3.11, 7.26, 20.24], [0.19, 3.51, 19.99], [1.45, 9.57, 20.01], [-2.52, 4.66, 20.22], [-1.72, 7.73, 19.74]], "relaxed_positions_A": [[-0.89, 6.64, 7.44], [-2.3, 7.79, 8.25], [2.99, 5.52, 8.38], [0.98, 3.06, 8.38], [-4.45, 7.61, 8.23], [-2.54, 9.94, 8.23], [-4.63, 9.71, 8.67], [-2.75, 12.08, 8.53], [-6.59, 7.39, 8.53], [2.49, 3.87, 9.58], [0.96, 5.12, 10.48], [-2.42, 9.85, 10.54], [-4.34, 7.5, 10.54], [-2.6, 11.99, 10.69], [-6.47, 7.25, 10.69], [-1.4, 7.05, 10.88], [-6.65, 9.38, 10.89], [-4.71, 11.74, 10.89], [-2.85, 8.25, 11.89], [-4.33, 9.45, 12.86], [-6.26, 7.09, 12.86], [-2.4, 11.81, 12.86], [-6.47, 9.22, 13.05], [-4.53, 11.58, 13.06], [1.97, 4.27, 13.21], [3.91, 6.64, 13.21], [0.04, 1.92, 13.23], [0.49, 5.48, 14.18], [-0.97, 6.7, 15.17], [-4.32, 11.43, 15.2], [-6.27, 9.03, 15.19], [4.12, 6.49, 15.39], [0.22, 1.73, 15.4], [-3.32, 8.65, 15.57], [0.01, 3.89, 15.55], [1.98, 6.23, 15.47], [-4.81, 9.86, 16.57], [2.24, 4.01, 17.3], [0.45, 1.63, 17.51], [4.22, 6.3, 17.6], [0.18, 3.75, 17.81], [2.04, 6.1, 17.59], [-0.06, 5.89, 17.83], [-5.33, 8.22, 17.75], [-3.33, 10.73, 17.88], [-8.1, 6.64, 7.44], [-0.87, 0.72, 8.25], [-4.23, 5.52, 8.38], [-0.45, 10.14, 8.38], [2.77, 7.61, 8.23], [-1.11, 2.86, 8.23], [-3.21, 2.63, 8.67], [-1.32, 5.01, 8.53], [0.63, 7.39, 8.53], [-4.73, 3.87, 9.58], [-6.26, 5.12, 10.48], [-0.99, 2.77, 10.54], [2.88, 7.5, 10.54], [-1.17, 4.91, 10.69], [0.75, 7.25, 10.69], [-8.61, 7.05, 10.88], [0.57, 9.38, 10.89], [-3.28, 4.66, 10.89], [-1.43, 1.17, 11.89], [-2.9, 2.37, 12.86], [0.96, 7.09, 12.86], [-0.97, 4.73, 12.86], [0.75, 9.24, 13.03], [-3.11, 4.52, 13.07], [-5.24, 4.3, 13.22], [-3.32, 6.66, 13.23], [-1.39, 9.03, 13.21], [-6.7, 5.5, 14.22], [-2.4, 13.77, 15.2], [-2.89, 4.36, 15.21], [0.98, 9.07, 15.15], [-3.08, 6.51, 15.39], [-1.2, 8.84, 15.32], [3.88, 8.61, 15.55], [-1.36, 10.99, 15.58], [-5.2, 6.26, 15.55], [2.39, 9.85, 16.54], [-4.9, 4.01, 17.46], [-0.88, 8.76, 17.38], [-2.95, 6.31, 17.56], [-1.22, 10.85, 17.86], [-5.05, 6.11, 17.89], [-7.16, 5.93, 17.83], [1.86, 8.15, 17.7], [-1.92, 3.47, 17.88], [-4.0, 10.0, 30.97], [-1.69, 11.16, 30.08], [-4.69, 7.51, 30.07], [5.22, 6.5, 30.35], [1.25, 1.66, 30.36], [2.4, 4.76, 29.63], [-6.08, 5.79, 28.41], [0.88, 3.09, 27.7], [3.74, 6.58, 27.7], [-5.09, 9.07, 27.73], [-3.3, 11.25, 27.73], [-8.01, 7.38, 26.98], [2.3, 4.85, 25.95], [-3.68, 12.71, 25.21], [-6.59, 9.15, 25.21], [-0.96, 11.6, 25.2], [-4.98, 6.72, 25.21], [-3.94, 9.95, 24.47], [-8.07, 7.42, 23.47], [-5.41, 8.22, 22.7], [-2.53, 11.71, 22.7], [1.61, 3.59, 22.72], [3.39, 5.82, 22.81], [-5.7, 5.42, 21.96], [-3.82, 9.85, 20.75], [-1.24, 10.76, 20.04], [-4.34, 7.08, 20.18], [-2.92, 13.15, 20.16], [-6.9, 8.28, 20.12], [2.92, 4.6, 19.87], [0.32, 6.46, 30.97], [2.63, 7.63, 30.08], [-0.37, 3.97, 30.07], [0.9, 10.04, 30.35], [-3.08, 5.2, 30.36], [-1.93, 8.3, 29.63], [-1.76, 2.26, 28.41], [-3.44, 6.63, 27.7], [-0.58, 10.12, 27.7], [-0.77, 5.53, 27.73], [1.02, 7.72, 27.73], [-3.69, 3.84, 26.98], [-2.02, 8.38, 25.95], [0.64, 9.17, 25.21], [-2.26, 5.62, 25.21], [3.36, 8.06, 25.2], [-0.66, 3.18, 25.21], [0.38, 6.43, 24.49], [-3.74, 3.9, 23.45], [-1.04, 4.69, 22.71], [1.78, 8.22, 22.69], [-2.74, 7.12, 22.8], [-0.91, 9.31, 22.72], [-1.3, 1.97, 21.97], [0.45, 6.35, 20.81], [3.12, 7.39, 20.29], [0.16, 3.63, 20.0], [1.44, 9.67, 20.02], [-2.49, 4.8, 20.24], [-1.75, 7.85, 19.73]], "largest_force_eV_per_A": 0.059}, "run_times": ["structure search with the learned potential PET-MAD and D3 (150 atoms): 623 s on 16 vCPUs (AMD EPYC).", "r²SCAN+rVV10 relaxation of a slab in our DFT code, 7 runs (60 to 150 atoms): 93 to 1,073 s each on 16 vCPUs (AMD EPYC).", "r²SCAN+rVV10 single point of a slab in our DFT code, 7 runs (60 to 150 atoms): 61 to 512 s each on 16 vCPUs (AMD EPYC, Intel Xeon)."]}